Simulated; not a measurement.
{"formula": "Na2Mn(SO4)2·2H2O", "space_group": "P2_1/c", "property": "Raman spectrum", "method": {"name": "harmonic modes at Γ, from force constants by displacements in r²SCAN+U", "program": "The DFT code, with our own scripts for the modes and their symmetries", "known_error": "In our tests on 11 magnets with a gap, ten of them with a U, half of 62 measured Raman lines were met within 1.2%, and nine in ten within 3.8%."}, "notes": ["Only a few kinds of bond are examined in naming a mode's motion, so it may also stretch others.", "At third order the DFT code takes a magnet only in a GGA without a U, whose gap is usually far too narrow, and the response may then be several times too large.", "The magnetic order has less symmetry than the atoms, and the modes are averaged over its domains, so any splitting that it causes is left out.", "Scattering by magnons is left out.", "The remaining notes are on the crystal's structure and ground state.", "In our tests on oxides of divalent Mn or Ni, the gap in r²SCAN with a U was mostly too narrow, by up to 1.8 eV.", "r²SCAN+U can choose the wrong magnetic order, or give one to a crystal that really has none."], "structure": {"cell": {"a": 5.768, "b": 12.93, "c": 5.507, "beta": 106.35}, "sites": [["Na", "4e", 0.421, 0.119, 0.7438], ["Mn", "2a", 0, 0, 0], ["H", "4e", 0.0924, 0.2071, -0.0041], ["H", "4e", 0.3195, 0.1571, 0.1842], ["S", "4e", 0.2302, 0.6177, 0.074], ["O", "4e", 0.006, 0.1685, 0.4848], ["O", "4e", 0.1906, 0.1436, 0.0269], ["O", "4e", 0.2368, 0.5421, 0.8702], ["O", "4e", 0.2776, 0.5596, 0.318], ["O", "4e", 0.4277, 0.693, 0.0912]], "relaxed_in": "r²SCAN+U (U = 1.7 eV on Mn)", "starting_structure": "a measured one from the Crystallography Open Database"}, "values": {"lines_allowed_by_symmetry": 54, "strongest_line_cm-1": null, "strongest_line_percent_of_area": null, "strongest_line_efficiency_1e-9_per_cm_per_sr": null, "total_efficiency_1e-9_per_cm_per_sr": null, "lines": [{"frequency_cm-1": 68, "symmetry": "Ag", "kinetic_energy_and_motion": "Na 58%, O 32%"}, {"frequency_cm-1": 79, "symmetry": "Bg", "kinetic_energy_and_motion": "Na 49%, O 41%"}, {"frequency_cm-1": 86, "symmetry": "Ag", "kinetic_energy_and_motion": "O 61%, S 23%, Na 15%; shifts SO₄ groups"}, {"frequency_cm-1": 103, "symmetry": "Ag", "kinetic_energy_and_motion": "O 68%, Na 29%; turns SO₄ groups"}, {"frequency_cm-1": 103, "symmetry": "Bg", "kinetic_energy_and_motion": "O 66%, S 23%; shifts SO₄ groups"}, {"frequency_cm-1": 110, "symmetry": "Bg", "kinetic_energy_and_motion": "Na 51%, O 45%"}, {"frequency_cm-1": 111, "symmetry": "Ag", "kinetic_energy_and_motion": "O 50%, Na 35%"}, {"frequency_cm-1": 123, "symmetry": "Bg", "kinetic_energy_and_motion": "O 57%, Na 31%"}, {"frequency_cm-1": 131, "symmetry": "Ag", "kinetic_energy_and_motion": "O 70%, S 26%; shifts SO₄ groups"}, {"frequency_cm-1": 151, "symmetry": "Ag", "kinetic_energy_and_motion": "Na 64%, O 33%"}, {"frequency_cm-1": 151, "symmetry": "Bg", "kinetic_energy_and_motion": "O 76%, S 16%"}, {"frequency_cm-1": 158, "symmetry": "Bg", "kinetic_energy_and_motion": "Na 59%, O 31%"}, {"frequency_cm-1": 183, "symmetry": "Ag", "kinetic_energy_and_motion": "O 89%; turns SO₄ groups"}, {"frequency_cm-1": 188, "symmetry": "Ag", "kinetic_energy_and_motion": "O 66%, Na 30%"}, {"frequency_cm-1": 189, "symmetry": "Bg", "kinetic_energy_and_motion": "O 56%, Na 37%"}, {"frequency_cm-1": 199, "symmetry": "Bg", "kinetic_energy_and_motion": "O 86%; turns SO₄ groups"}, {"frequency_cm-1": 215, "symmetry": "Bg", "kinetic_energy_and_motion": "O 84%; turns SO₄ groups"}, {"frequency_cm-1": 224, "symmetry": "Ag", "kinetic_energy_and_motion": "O 74%, Na 17%"}, {"frequency_cm-1": 272, "symmetry": "Ag", "kinetic_energy_and_motion": "O 76%; shifts H₂O groups"}, {"frequency_cm-1": 276, "symmetry": "Bg", "kinetic_energy_and_motion": "O 85%; shifts H₂O groups"}, {"frequency_cm-1": 285, "symmetry": "Bg", "kinetic_energy_and_motion": "O 57%, Na 39%; shifts H₂O groups"}, {"frequency_cm-1": 286, "symmetry": "Ag", "kinetic_energy_and_motion": "O 63%, Na 30%; shifts H₂O groups"}, {"frequency_cm-1": 375, "symmetry": "Bg", "kinetic_energy_and_motion": "O 90%; shifts H₂O groups"}, {"frequency_cm-1": 377, "symmetry": "Ag", "kinetic_energy_and_motion": "O 89%; shifts H₂O groups"}, {"frequency_cm-1": 439, "symmetry": "Ag", "kinetic_energy_and_motion": "O 99%; bends SO₄ groups"}, {"frequency_cm-1": 449, "symmetry": "Bg", "kinetic_energy_and_motion": "O 98%; bends SO₄ groups"}, {"frequency_cm-1": 455, "symmetry": "Ag", "kinetic_energy_and_motion": "O 99%; bends SO₄ groups"}, {"frequency_cm-1": 462, "symmetry": "Bg", "kinetic_energy_and_motion": "O 98%; bends SO₄ groups"}, {"frequency_cm-1": 585, "symmetry": "Ag", "kinetic_energy_and_motion": "O 60%, S 20%, H 19%; bends SO₄ groups"}, {"frequency_cm-1": 588, "symmetry": "Bg", "kinetic_energy_and_motion": "O 62%, S 21%, H 17%; bends SO₄ groups"}, {"frequency_cm-1": 610, "symmetry": "Bg", "kinetic_energy_and_motion": "O 80%, S 18%; bends SO₄ groups"}, {"frequency_cm-1": 612, "symmetry": "Ag", "kinetic_energy_and_motion": "O 79%, S 19%; bends SO₄ groups"}, {"frequency_cm-1": 625, "symmetry": "Bg", "kinetic_energy_and_motion": "O 76%, S 21%; bends SO₄ groups"}, {"frequency_cm-1": 626, "symmetry": "Ag", "kinetic_energy_and_motion": "O 74%, S 21%; bends SO₄ groups"}, {"frequency_cm-1": 674, "symmetry": "Ag", "kinetic_energy_and_motion": "H 73%, O 24%; turns H₂O groups"}, {"frequency_cm-1": 700, "symmetry": "Bg", "kinetic_energy_and_motion": "H 76%, O 22%; turns H₂O groups"}, {"frequency_cm-1": 779, "symmetry": "Ag", "kinetic_energy_and_motion": "H 89%; turns H₂O groups"}, {"frequency_cm-1": 790, "symmetry": "Bg", "kinetic_energy_and_motion": "H 95%; turns H₂O groups"}, {"frequency_cm-1": 835, "symmetry": "Ag", "kinetic_energy_and_motion": "H 96%; turns H₂O groups"}, {"frequency_cm-1": 876, "symmetry": "Bg", "kinetic_energy_and_motion": "H 92%; turns H₂O groups"}, {"frequency_cm-1": 977, "symmetry": "Bg", "kinetic_energy_and_motion": "O 99%; stretches S–O symmetrically"}, {"frequency_cm-1": 978, "symmetry": "Ag", "kinetic_energy_and_motion": "O 99%; stretches S–O symmetrically"}, {"frequency_cm-1": 1039, "symmetry": "Ag", "kinetic_energy_and_motion": "O 54%, S 45%; stretches S–O antisymmetrically"}, {"frequency_cm-1": 1040, "symmetry": "Bg", "kinetic_energy_and_motion": "O 54%, S 45%; stretches S–O antisymmetrically"}, {"frequency_cm-1": 1117, "symmetry": "Bg", "kinetic_energy_and_motion": "O 53%, S 45%; stretches S–O antisymmetrically"}, {"frequency_cm-1": 1127, "symmetry": "Ag", "kinetic_energy_and_motion": "O 54%, S 45%; stretches S–O antisymmetrically"}, {"frequency_cm-1": 1171, "symmetry": "Ag", "kinetic_energy_and_motion": "O 54%, S 44%; stretches S–O antisymmetrically"}, {"frequency_cm-1": 1176, "symmetry": "Bg", "kinetic_energy_and_motion": "O 56%, S 43%; stretches S–O antisymmetrically"}, {"frequency_cm-1": 1689, "symmetry": "Ag", "kinetic_energy_and_motion": "H 94%; bends H₂O groups"}, {"frequency_cm-1": 1704, "symmetry": "Bg", "kinetic_energy_and_motion": "H 94%; bends H₂O groups"}, {"frequency_cm-1": 3304, "symmetry": "Ag", "kinetic_energy_and_motion": "H 93%; stretches O–H"}, {"frequency_cm-1": 3311, "symmetry": "Bg", "kinetic_energy_and_motion": "H 94%; stretches O–H"}, {"frequency_cm-1": 3344, "symmetry": "Ag", "kinetic_energy_and_motion": "H 95%; stretches O–H"}, {"frequency_cm-1": 3401, "symmetry": "Bg", "kinetic_energy_and_motion": "H 94%; stretches O–H"}], "optical_modes_by_where_symmetry_allows_them": {"Raman": "27Ag + 27Bg", "infrared": "29Au + 28Bu"}}, "ground_state": {"method": "r²SCAN+U", "program": "dft", "energy_above_hull_meV_per_atom": 0, "magnetic_order": "antiferromagnetic"}, "notes_on_the_results": {"notes": ["The run for the Raman lines' strengths gave no result.", "A separate calculation of its harmonic spectrum, by frozen waves, found no imaginary mode at its own wavevectors."]}, "run_times": {"this_property": ["r²SCAN+U finite-difference Γ-point phonons with their ground state (76 atoms, 12 k-points, spin-polarised): 39 min on 16 vCPUs (AMD EPYC).", "PBEsol single point (76 atoms, 12 k-points, spin-polarised): 16 s on 16 vCPUs (Intel Xeon).", "PBEsol DFPT Raman tensors and χ⁽²⁾ with their ground state, stopped by an error (76 atoms, 24 k-points, spin-polarised): 45 min on 16 vCPUs (Intel Xeon).", "Together these used 23 vCPU-hours."]}}